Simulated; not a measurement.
{"formula": "Mn2Fe3", "space_group": "P4/mmm", "property": "orbital make-up of the electronic states", "method": {"name": "r²SCAN, with Löwdin's projections of the states", "program": "our DFT code", "known_error": "In our tests on 61 crystals, our DFT code and VASP agreed within 0.05 eV on a centre and 1 point on a share nine times in ten, but another choice of orbitals often changes a share by 10 to 60% of itself, and typically moves a centre by 0.1 eV, or by 0.3 for an early metal's d and 0.7 for a metal's p."}, "notes": ["Our DFT code projects the states on free atoms' orbitals, made orthogonal by Löwdin's method, and our own script averages over energy, so counts and shares are approximate.", "A shell's centre is the mean energy of the middle 80% of its filled states, over all its element's atoms, and its marks are the means around their 10% and 90% points. Its count includes its share of the bonds, so a formally empty shell has one too.", "Energies are from the Fermi level, and states are counted down to −12 eV. A shell may have gaps between its marks, so its centre is a mean and needn't be a level. Weight in a distant band can pull a mark far out, and the centre too.", "Densities of states are of both spins, and are converged to about 5%, except beside narrow peaks and in dips. Those at the Fermi level are averaged over about 0.1 eV, so beside a steep edge they take in its tail.", "The rest of the states lies in shells that aren't named, such as most elements' outer s, or in no orbital, as between the atoms. Most metals' empty p shells aren't projected on, so their neighbours' counts and shares take in part of that weight.", "The remaining notes are on the crystal's structure and ground state.", "r²SCAN puts the magnetic metals Cr, Fe and Co too low in energy beside many of their compounds, so one that has been made can seem unstable, most of all where that element is among its competing phases.", "r²SCAN can give a metal moments that are too large, or that the real one lacks, and can choose the wrong order.", "r²SCAN's large moments on Mn made several metals' volumes over 5% too large in our tests."], "caution": "The crystal's structure or ground state is in some doubt; see the notes after the results.", "structure": {"cell": {"a": 2.697, "c": 17.594}, "sites": [["Mn", "2g", 0, 0, 0.1906], ["Mn", "2g", 0, 0, 0.3963], ["Fe", "1a", 0, 0, 0], ["Fe", "1d", 0.5, 0.5, 0.5], ["Fe", "2h", 0.5, 0.5, 0.0896], ["Fe", "2h", 0.5, 0.5, 0.2927]], "relaxed_in": "r²SCAN", "starting_structure": "a guess, made by putting other elements into another crystal's structure, and relaxing or resizing it with learned potentials"}, "values": {"filled_shells": {"Mn 3d": {"electrons_per_atom": 5.7, "centre_eV": -2.71, "lower_mark_eV": -4.6, "upper_mark_eV": -1.0}, "Fe 3d": {"electrons_per_atom": 6.7, "centre_eV": -2.87, "lower_mark_eV": -4.8, "upper_mark_eV": -0.9}}, "states_at_the_fermi_level_per_eV_per_atom": 0.52, "mean_states_per_eV_per_atom_in_ranges_from_the_fermi_level": {"−1.5 to 0 eV": 1.03, "−0.3 to 0 eV": 0.48, "0 to 0.3 eV": 0.7, "0 to 1.5 eV": 1.08}, "shares_at_the_fermi_level_percent": {"Fe 3d": 63, "Mn 3d": 21, "the rest": 16}, "states_at_the_fermi_level_per_eV_per_atom_of_its_element": {"Mn 3d": 0.28, "Fe 3d": 0.54}}, "ground_state": {"method": "r²SCAN", "program": "our DFT code", "energy_above_hull_meV_per_atom": 123, "magnetic_order": "ferrimagnetic"}, "notes_on_the_results": {"notes": ["Within 1.5 eV of the Fermi level the density of states, per eV and atom and averaged over about 0.1 eV, is highest (1.68) at −1.30 eV. Within 1.5 eV of the Fermi level it is lowest (0.46) at −0.15 eV.", "The remaining notes are on the crystal's structure and ground state.", "A non-collinear magnetic order, of which none was calculated, is likely to be lower.", "In its magnetic order, a distortion shifts atoms by up to 0.04 Å, which is averaged out in the structure that is given."]}, "run_times": {"this_property": ["Our DFT code, r²SCAN single point with density of states (10 atoms, 507 k-points, 2,304-point k-mesh for the density of states, spin-polarised): 83 s on 16 vCPUs (AMD EPYC)."]}}